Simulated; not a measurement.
{"formula": "CuAuTe2", "space_group": "I-42d", "property": "Bader charges", "method": {"name": "r²SCAN+rVV10, with Bader's analysis of the density", "program": "our DFT code", "known_error": "In our tests on over 100 crystals, our DFT code's and VASP's mean charges of an element differed by 0.01 e in the median, and by about 0.3 e at most, in perchlorates, where our DFT code's match a calculation with all the electrons."}, "notes": ["A Bader charge is not an oxidation state: in a salt it's usually smaller, and in an alloy it also counts how the atoms share the space.", "Our own script averages the atoms' charges, and gives any maximum of the density on a bond between two like atoms of a non-metal or metalloid to those atoms.", "Electrons between the atoms, as in an electride, count as an atom's unless the density has a maximum there.", "The values leave out spin–orbit coupling."], "values": {"mean_charges_e": {"Cu": 0.18, "Au": -0.26, "Te": 0.04}, "mean_basin_volumes_Å3": {"Cu": 16.2, "Au": 27.3, "Te": 31.7}}, "structure": {"cell": {"a": 6.066, "c": 11.616}, "sites": [["Cu", "4a", 0, 0, 0], ["Au", "4b", 0, 0, 0.5], ["Te", "8d", 0.226, 0.25, 0.125]], "relaxed_in": "r²SCAN+rVV10", "starting_structure": "a calculated one from the Alexandria database"}, "ground_state": {"method": "r²SCAN+rVV10", "program": "our DFT code", "energy_above_hull_meV_per_atom": 96, "magnetic_order": "none"}, "run_times": {"this_property": ["Our DFT code, r²SCAN+rVV10 single point with Bader charges (8 atoms, 432 k-points): 59 s on 4 vCPUs (Intel Xeon)."]}}